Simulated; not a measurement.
{"formula": "WMoTeSe2S", "space_group": "P3m1", "property": "relaxed structure and formation energy", "method": {"name": "r²SCAN+rVV10", "program": "our DFT code", "known_error": "On layered crystals in our tests, it missed measured formation enthalpies by 0.08 eV per atom and volumes by 1.9% on average. Its competing phases and elements may have used any of our builds. Put on one zero, their energies agreed within 0.13 meV per atom in nine of ten, but about one magnetic run in fifty ended in another state."}, "notes": ["The values with spin–orbit coupling rest on a further run, with no atom moved. All the others leave it out. In our tests on six compounds, our DFT code and VASP differed by 0.01 eV per atom on average in the coupling's effect on the formation energy.", "The hull is built from a list of measured and predicted phases of these elements, in the same method. Most of those were relaxed by a learned potential and then loosely by DFT, which in a few left the potential's cell as it was.", "In our tests the cohesive energies of 22 transition metals missed by 0.4 eV per atom on average, and a compound carries its elements' errors in proportion.", "A label such as W1 counts that element's sites, in the structure's order."], "caution": "Some of these results are doubtful; see the notes after them.", "structure": {"cell": {"a": 3.324, "c": 26.468}, "sites": [["W", "1a", 0, 0, 0], ["W", "1b", "1/3", "2/3", 0.2622], ["Mo", "1a", 0, 0, 0.5145], ["Mo", "1b", "1/3", "2/3", 0.7528], ["Te", "1a", 0, 0, 0.1908], ["Te", "1a", 0, 0, 0.3337], ["Se", "1a", 0, 0, 0.6905], ["Se", "1a", 0, 0, 0.8152], ["Se", "1b", "1/3", "2/3", 0.0626], ["Se", "1b", "1/3", "2/3", 0.9374], ["S", "1b", "1/3", "2/3", 0.4575], ["S", "1b", "1/3", "2/3", 0.5716]], "relaxed_in": "r²SCAN+rVV10", "before_relaxation": {"source": "a calculated one from the Alexandria database", "space_group": "P3m1", "cell": {"a": 3.344, "c": 29.61}, "sites": [["W", "1a", 0, 0, 0], ["W", "1b", "1/3", "2/3", 0.2669], ["Mo", "1a", 0, 0, 0.5139], ["Mo", "1b", "1/3", "2/3", 0.7514], ["Te", "1a", 0, 0, 0.2024], ["Te", "1a", 0, 0, 0.3314], ["Se", "1a", 0, 0, 0.6951], ["Se", "1a", 0, 0, 0.8077], ["Se", "1b", "1/3", "2/3", 0.0565], ["Se", "1b", "1/3", "2/3", 0.9434], ["S", "1b", "1/3", "2/3", 0.4627], ["S", "1b", "1/3", "2/3", 0.5651]]}}, "values": {"formation_energy_eV_per_atom": -0.568, "energy_above_hull_meV_per_atom": 80, "cohesive_energy_eV_per_atom": 4.8, "band_gap_eV": 0.0, "states_at_fermi_level_per_eV_per_atom": 0.06, "unenhanced_sommerfeld_coefficient_mJ_per_K2_per_mol_of_atoms": 0.15, "density_g_per_cm3": 7.83, "volume_Å3_per_atom": 21.1, "magnetic_order": "none", "formation_energy_with_spin_orbit_eV_per_atom": -0.554, "band_gap_with_spin_orbit_eV": 0.0, "states_at_fermi_level_with_spin_orbit_per_eV_per_atom": 0.08, "dimensions_of_bonding": 2, "is_polar": true, "nearest_neighbours_Å": {"Mo–S": 2.44, "Mo–Se": 2.53, "W–Se": 2.54, "W–Te": 2.69}, "neighbours": {"W1": "6 Se at 2.54 Å and 6 W at 3.32 Å [WSe₆ trigonal prism]", "W2": "6 Te at 2.69 Å and 6 W at 3.32 Å [WTe₆ trigonal prism]", "Mo1": "6 S at 2.44 Å and 6 Mo at 3.32 Å [MoS₆ trigonal prism]", "Mo2": "6 Se at 2.53 Å and 6 Mo at 3.32 Å [MoSe₆ trigonal prism]", "Te1 and Te2": "3 W at 2.69 Å", "Se1 and Se2": "3 Mo at 2.53 Å", "Se3 and Se4": "3 W at 2.54 Å", "S1 and S2": "3 Mo at 2.44 Å"}, "lowest_mixture_of_other_formulas": [{"formula": "WMoSe4", "space_group": "P-6m2", "share_of_atoms": 0.5, "formation_energy_eV_per_atom": -0.685, "structure_is_from": "the Materials Project"}, {"formula": "MoTe2", "space_group": "P6_3/mmc", "share_of_atoms": 0.25, "formation_energy_eV_per_atom": -0.306, "structure_is_from": "the Materials Project"}, {"formula": "WS2", "space_group": "P6_3/mmc", "share_of_atoms": 0.25, "formation_energy_eV_per_atom": -0.916, "structure_is_from": "the Materials Project"}], "energy_above_that_mixture_meV_per_atom": 80}, "notes_on_the_results": {"notes": ["DFT reaches this structure both by itself and after a learned potential has taken the relaxation's first steps. No distortion of lower symmetry was looked for, except any that an order of spins or orbitals brings, so the crystal may be unstable against one.", "The states at the Fermi level are averaged over about 0.1 eV. Its bands overlap so little that this average may be what gives it most of them, so they and the Sommerfeld coefficient are only rough.", "Through its 6 Se, W1 shares edges with 6 W. Through its 6 Te, W2 shares edges with 6 W. Through its 6 S, Mo1 shares edges with 6 Mo. Through its 6 Se, Mo2 shares edges with 6 Mo.", "The strongest bonds, judged by their lengths, form layers, and the shortest contact between those is Se–S at 3.69 Å.", "The formation energy is relative to bcc W, bcc Mo, trigonal Te, trigonal Se and orthorhombic S₈.", "Another structure of this formula, one from the Materials Project in space group P3m1 too but with its atoms arranged differently, lies 34 meV per atom below the crystal. That structure has a formation energy of −0.602 eV per atom and 21.1 Å³ per atom, and is listed with 12 atoms in its primitive cell. On its own mesh of k-points, that structure's gap is zero in r²SCAN+rVV10.", "No lower state came from starting with parallel spins.", "It has no gap, as the valence and conduction bands overlap, by at least 0.04 eV.", "With spin–orbit coupling it has no gap, as the valence and conduction bands touch. Without it there is none, as they overlap by at least 0.04 eV.", "Its bands, in r²SCAN+rVV10, touch or overlap only slightly, and that functional can close a real gap."]}, "run_times": {"relaxation_and_ground_state": ["The learned potential PET-MAD, first guess at the structure, which DFT may not use (12 atoms): 11 s on 4 vCPUs (Intel Xeon).", "Our DFT code, r²SCAN+rVV10 single point, 4 runs (12 atoms): from 21 s (288 k-points) to 52 s (49 k-points, spin-polarised) on 4 vCPUs (Intel Xeon), summing to 2.5 min.", "Our DFT code, r²SCAN+rVV10 single point, 2 runs (12 atoms, 144 k-points, spin-polarised, light settings): 8 to 11 s each on 16 vCPUs.", "Our DFT code, r²SCAN+rVV10 relaxation, 3 runs (12 atoms): from 13 s (225 k-points, 6 steps) to 18 s (81 k-points, 7 steps) on 16 vCPUs, summing to 48 s.", "Our DFT code, r²SCAN+rVV10 relaxation, 2 runs (12 atoms, 49 k-points, 6 steps): 17 to 63 s each on 4 vCPUs (Intel Xeon).", "Our DFT code, r²SCAN+rVV10 single point with band energies, 3 runs (12 atoms, 225 k-points): from 9 s (bands at 39 k-points) to 3.0 min (bands at 387 k-points) on 16 vCPUs, summing to 3.4 min.", "Our DFT code, r²SCAN+rVV10 single point with band energies (12 atoms, 225 k-points, bands at 11 k-points): 25 s on 4 vCPUs (Intel Xeon).", "Our DFT code, r²SCAN+rVV10 single point with density of states (12 atoms, 144 k-points, 1,152-point k-mesh for the density of states): 15 s on 16 vCPUs (AMD EPYC).", "Our DFT code, r²SCAN+rVV10+SOC single point with density of states (12 atoms, 144 k-points, 1,152-point k-mesh for the density of states): 3.1 min on 16 vCPUs (AMD EPYC).", "Our DFT code, r²SCAN+rVV10+SOC single point with band energies (12 atoms, 144 k-points, bands at 10 k-points): 16 s on 16 vCPUs (AMD EPYC).", "Together these used 2.5 vCPU-hours."]}}